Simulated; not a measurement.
{"subject": "Segregation of Ni to the coincidence interface of Cu(111) with O-terminated α-quartz SiO2(0001)", "series": ["Guests at the coincidence interface of Cu(111) with O-terminated α-quartz SiO2(0001), in which the guest changes", "Ni at the interfaces of Cu (fcc), in which the other material or the faces that meet changes"], "method": "Plane-wave PAW r²SCAN, at a cutoff of 540 eV, with no spin–orbit coupling, zero-point energy or entropy. The periodic cell has 138 sites and one guest for every 0.66 nm² of the interface, 8.8 Å from its images. Its size is fixed, and its second interface, whose atoms are held, is 14.3 Å away across the Cu. The learned potential PET-MAD proposed forms at the interface from 24 starts. r²SCAN relaxed 7 of those forms, mostly the likeliest to be lowest. The perfect crystal, in a cell of 108 sites, was searched likewise. The starts had the guest both on sites and in holes, and an atom that it replaces goes to the perfect crystal. A guest beside a vacancy wasn't tried, and a large one may lie lower there. Nor was it tried on the sites of the SiO2 or inside that, where it may lie lower. Relaxations ran to 0.015 eV/Å, looser than the program's default, on 6 k-points with a Gaussian smearing of 0.25 eV. Each energy is a single point on 36 k-points, at a smearing of 0.15 eV, with a search for lower electronic states, extrapolated to no smearing. In those the program solves a few k-points and interpolates to the rest, which isn't its default, and the search's trials take a coarser mesh. The other cells' meshes are about as dense. The other methods are such single points on r²SCAN's lowest structures, scaled to their own volume of Cu: PBEsol (510 eV, lengths × 0.9964) and RPBE (510 eV, lengths × 1.0269). Neighbours are an element's atoms up to 1.25 times as far as its nearest. A segregation energy is a form's energy less that of the guest's lowest form in the perfect crystal, so a negative one means that the interface binds it. Whether the guest would dissolve or precipitate isn't tested.", "known_errors": "In our tests on 6 cases at interfaces, twice the area moved the lowest segregation energy by 0.04 eV on average (8% of the mean size, and at most 0.11 eV), and the change in the work of separation by 0.07 eV on average (8% of the mean size, and at most 0.18 eV). Harder searches on other potentials found a form over 0.05 eV lower, in the bulk or at the interface, in none of 20 random cases, and on the faces in 4 of 20. None of those tests had a compound wire or SiO2. ", "lab_check": "Too few measurements could be compared to pass or fail our segregation energies at interfaces. Against the only one, a loosely measured enthalpy at Al's interface with Al₂O₃, r²SCAN bound the guest too weakly, by 57% of the measured size.", "clean_interface": {"method": "r²SCAN", "surface_cells_of_wire_and_partner": [4, 1], "angle_between_their_shortest_lattice_vectors_deg": 0.0, "wire_strain_percent": 0, "partner_principal_strains_percent": [2.8, 2.8], "wire_thickness_A": 14.3, "partner_thickness_A": 10.9, "wire_atoms_in_a_full_layer": 12, "wire_atoms_added_at_the_interface": 3, "wires_outer_layers": [{"atoms": 3, "spacing_from_the_partners_first_layer_A": 0.12}, {"atoms": 12, "spacing_from_the_partners_first_layer_A": 2.1}], "pairs_across_the_interface": {"Cu-O": {"shortest_A": 1.81, "within_2.38_A": {"pairs_per_nm2": 18.1, "mean_A": 1.93}}, "Cu-Si": {"shortest_A": 2.73, "within_2.92_A": {"pairs_per_nm2": 9.0, "mean_A": 2.76}}}, "work_of_separation_J_m2": 4.25, "parted_face": "The faces keep the interface's own arrangement or number of atoms, so they aren't both perfect.", "work_of_adhesion_against_a_perfect_face_J_m2": 3.77, "work_of_parting_one_layer_within_the_wire_J_m2": 3.17, "bonds_that_the_partners_bare_face_formed_A": {"O-O": [1.61, 1.61, 1.61]}, "found_by": "learned potentials' searches over translations and the number of the wire's atoms, with the lowest forms relaxed in r²SCAN. The orientation and termination were chosen, and the interface was kept sharp."}, "in_the_perfect_crystal": [{"form": "in place of Cu", "r²SCAN": {"site_without_the_guest": {"neighbours": "12 Cu at a mean 2.53 Å", "Voronoi_volume_A3": 11.4}, "guest_to_neighbours_A": {"Cu": [2.51, 2.51, 2.51, 2.52, 2.52, 2.52, 2.52, 2.52, 2.52, 2.52, 2.52, 2.52]}, "guest_Voronoi_volume_A3": 11.2, "largest_move_of_the_host_A": 0.02, "guest_Bader_charge_e": -0.08, "guest_Hirshfeld_moment_muB": 0.0}, "PBEsol": {"guest_Hirshfeld_moment_muB": 0.0}, "RPBE": {"guest_Hirshfeld_moment_muB": 0.0}}], "at_the_interface": [{"form": "in place of Cu, 3.3 Å from the plane (the tightest site)", "such_places_per_nm2": 4.52, "r²SCAN": {"site_without_the_guest": {"neighbours": "12 Cu at a mean 2.52 Å", "Voronoi_volume_A3": 11.2}, "guest_to_neighbours_A": {"Cu": [2.41, 2.41, 2.47, 2.48, 2.51, 2.51, 2.51, 2.52, 2.52, 2.56, 2.56, 2.6]}, "guest_Voronoi_volume_A3": 11.1, "largest_move_of_the_host_A": 0.02, "guest_Bader_charge_e": -0.06, "guest_Hirshfeld_moment_muB": 0.0, "segregation_energy_eV": -0.03}, "PBEsol": {"guest_Hirshfeld_moment_muB": 0.0}, "RPBE": {"guest_Hirshfeld_moment_muB": 0.0}}, {"form": "in place of Cu, 3.3 Å from the plane", "such_places_per_nm2": 4.52, "r²SCAN": {"site_without_the_guest": {"neighbours": "12 Cu at a mean 2.53 Å", "Voronoi_volume_A3": 11.5}, "guest_to_neighbours_A": {"Cu": [2.42, 2.48, 2.48, 2.51, 2.53, 2.53, 2.54, 2.54, 2.55, 2.55, 2.55, 2.56]}, "guest_Voronoi_volume_A3": 11.3, "largest_move_of_the_host_A": 0.02, "guest_Bader_charge_e": -0.05, "guest_Hirshfeld_moment_muB": 0.0, "segregation_energy_eV": 0.02}}, {"form": "in place of Cu, 3.3 Å from the plane", "such_places_per_nm2": 4.52, "r²SCAN": {"site_without_the_guest": {"neighbours": "12 Cu at a mean 2.52 Å", "Voronoi_volume_A3": 11.3}, "guest_to_neighbours_A": {"Cu": [2.45, 2.45, 2.48, 2.48, 2.48, 2.49, 2.5, 2.52, 2.52, 2.55, 2.55, 2.62]}, "guest_Voronoi_volume_A3": 11.1, "largest_move_of_the_host_A": 0.02, "guest_Bader_charge_e": -0.07, "guest_Hirshfeld_moment_muB": 0.0, "segregation_energy_eV": 0.05}}, {"form": "in place of Cu, 3.3 Å from the plane", "such_places_per_nm2": 4.52, "r²SCAN": {"site_without_the_guest": {"neighbours": "12 Cu at a mean 2.53 Å", "Voronoi_volume_A3": 11.5}, "guest_to_neighbours_A": {"Cu": [2.42, 2.48, 2.48, 2.51, 2.53, 2.53, 2.54, 2.54, 2.55, 2.55, 2.55, 2.56]}, "guest_Voronoi_volume_A3": 11.3, "largest_move_of_the_host_A": 0.03, "guest_Bader_charge_e": -0.05, "guest_Hirshfeld_moment_muB": 0.0, "segregation_energy_eV": 0.06}}, {"form": "in place of Cu, 1.1 Å from the plane", "such_places_per_nm2": 4.52, "r²SCAN": {"site_without_the_guest": {"neighbours": "1 O at a mean 2.05 Å and 10 Cu at a mean 2.59 Å", "Voronoi_volume_A3": 11.9}, "guest_to_neighbours_A": {"O": [1.98], "Cu": [2.51, 2.51, 2.51, 2.52, 2.54, 2.54, 2.56, 2.56, 2.62, 2.81]}, "guest_Voronoi_volume_A3": 11.4, "largest_move_of_the_host_A": 0.1, "guest_Bader_charge_e": 0.22, "guest_Hirshfeld_moment_muB": 0.56, "segregation_energy_eV": 0.09}}, {"form": "in place of Cu, 0.7 Å from the plane, towards the SiO2 (the roomiest site)", "such_places_per_nm2": 4.52, "r²SCAN": {"site_without_the_guest": {"neighbours": "2 O at a mean 1.81 Å and 4 Cu at a mean 2.66 Å", "Voronoi_volume_A3": 13.3}, "guest_to_neighbours_A": {"O": [1.82, 1.83], "Cu": [2.35, 2.35, 2.78, 2.8]}, "guest_Voronoi_volume_A3": 12.8, "largest_move_of_the_host_A": 0.06, "guest_Bader_charge_e": 0.61, "guest_Hirshfeld_moment_muB": 0.3, "segregation_energy_eV": 0.09}}], "lowest_form": {"segregation_energy_eV": {"r²SCAN": -0.03, "PBEsol": -0.03, "RPBE": -0.03}, "agreement": "In r²SCAN, PBEsol and RPBE the value is within 0.05 eV of zero."}, "cohesion": {"method": "The cell is parted between its two materials by 13 Å of vacuum, with a dipole correction, and relaxed. The change in the work of separation is the guest's energy on the faces less that in its lowest form at the interface (Rice and Wang's measure), so a positive one strengthens it and a negative one embrittles it. This is ideal brittle parting, with no plasticity, and it matters only as far as the guest gathers there. r²SCAN relaxed 3 of the potential's forms on the faces. The two materials stay joined at the cell's second interface.", "lab_check": "This sort missed its lab check, of the sign of a guest's effect on adhesion. With the guest in the lowest form that counted on either face, r²SCAN (in some cases r²SCAN+rVV10) had the right sign in 12 of 13 cases where it lowers a measured adhesion, and in 6 of 11 where it raises one (3 of 11 before we found values on oxides' faces unsound, and stopped counting them). With the guest kept on the wire's face those were 9 of 13 and 9 of 11. Most of the measurements are loose, and a bare face can be far more reactive than a real one.", "doubts": ["The bare oxygen-rich face is far more reactive than a real one, and the lowest way of pairing its oxygens wasn't searched for.", "Some of these results are doubtful; see the notes after them."], "with_the_guest_on_the_face_of_the_wire": {"form": "in place of Cu, 1.9 Å beneath the outermost plane of the face of Cu, which is only of adatoms", "r²SCAN": {"site_without_the_guest": {"neighbours": "12 Cu at a mean 2.51 Å", "Voronoi_volume_A3": 11.1}, "guest_to_neighbours_A": {"Cu": [2.37, 2.38, 2.38, 2.47, 2.48, 2.48, 2.55, 2.55, 2.55, 2.55, 2.55, 2.56]}, "guest_Voronoi_volume_A3": 10.9, "largest_move_of_the_host_A": 0.02, "guest_Bader_charge_e": -0.05, "guest_Hirshfeld_moment_muB": 0.0, "change_in_work_function_eV": -0.08, "segregation_energy_eV": -0.11}, "PBEsol": {"guest_Hirshfeld_moment_muB": 0.0}, "RPBE": {"guest_Hirshfeld_moment_muB": 0.0}, "change_in_work_of_separation_eV_per_guest": {"r²SCAN": -0.08, "PBEsol": -0.06, "RPBE": -0.08}, "at_this_coverage": {"r²SCAN": {"J_m2": -0.02, "percent_of_the_clean_work": -0.5}}, "agreement": "The methods agree on the sign. In r²SCAN, PBEsol and RPBE it lowers the work of this parting, which may not be the easiest. They span 0.02 eV, or 25% of the largest."}, "with_the_guest_on_the_face_of_the_other_material": "No value is given. That parting may be the easier one.", "notes_on_the_results": {"doubts": ["The clean Cu parts more easily within itself, so this isn't where the joint would break, and its own atoms may also gain by staying on the other face."]}}, "structure": {"about": "The lowest form at the interface, relaxed in r²SCAN, in Å, from the guest outwards. The interface is normal to z.", "cell": [[7.585, 4.379, 0.0], [-7.585, 4.379, 0.0], [0.928, 1.624, 25.148]], "atoms": "Ni 0.00 0.00 0.00; Cu 1.24 -0.71 1.95; Cu 0.00 1.43 1.95; Cu -2.47 0.03 0.05; Cu -1.22 -2.16 0.05; Cu -1.23 0.73 -2.05; Cu 1.29 0.74 -2.02; Cu 0.02 -1.44 -2.05; Cu -1.25 2.19 -0.02; Cu 1.27 -2.17 -0.02; Cu 1.30 2.20 0.05; Cu 2.56 0.03 0.05; Cu -1.26 -0.73 2.15; Cu -2.50 -1.45 -2.04; Cu 0.03 2.94 -2.04; Cu 2.56 -1.45 -2.04; Cu 0.01 -2.91 2.18; Cu -2.52 1.48 2.18; Cu 2.54 1.48 2.18; Cu -3.81 -0.71 1.94; Cu -3.76 0.74 -2.03; Cu -1.24 -3.64 -2.03; Cu -1.29 3.67 1.95; Cu -3.75 2.21 0.05; Cu 0.04 -4.35 0.05; Cu 0.04 1.46 -4.10; Cu -1.23 -0.72 -4.12; Cu 1.30 -0.72 -4.10; Cu -3.78 -2.19 -0.03; Cu 1.29 -3.64 -2.06; Cu 3.82 0.74 -2.07; Cu 1.25 3.64 2.16; Cu 3.78 -0.74 2.16; O -1.63 -0.91 4.14; Cu 1.87 -1.81 4.03; Cu -0.65 2.56 4.03; O -2.21 1.64 4.20; O 0.31 -2.74 4.21; Cu -2.50 1.46 -4.12; Cu 0.03 -2.91 -4.12; Cu 5.05 0.00 -0.01; Cu -5.06 0.00 -0.01; Cu 2.56 1.46 -4.12; O 2.83 1.63 4.21; Cu -3.20 -1.82 4.03; Si -1.84 0.36 5.12; O 3.44 -0.91 4.15; O 0.91 3.47 4.15; Cu 5.06 1.44 1.95; Cu -5.06 1.43 1.95; Cu -3.76 -0.72 -4.11; Cu -2.49 -2.91 -4.10; Cu -5.04 -1.45 -2.07; Cu 2.57 -2.91 -4.10; Cu 3.82 -0.72 -4.12; Cu 5.08 -1.45 -2.06; O -0.47 0.71 5.92; Si 3.22 0.36 5.13; Cu 0.04 0.01 -6.18; O 2.06 -0.01 6.21; Cu -1.22 2.19 -6.16; Cu 1.31 -2.19 -6.16; Cu -1.24 -2.19 -6.18; Cu -2.49 0.00 -6.19; Cu 1.29 2.19 -6.18; Cu 2.57 0.00 -6.19; O -3.00 0.00 6.20; Si 0.67 0.27 6.98; O 4.59 0.72 5.92; Cu -3.75 -2.19 -6.16; Cu -6.29 -0.72 -4.12; Cu 0.04 -4.38 -6.19; Cu 3.82 -2.19 -6.18; Cu 6.36 -0.72 -4.11; O 0.22 -1.11 7.69; Cu -5.02 0.01 -6.18; Cu 5.10 0.01 -6.18; O -5.53 0.73 5.93; O 0.86 1.46 8.05; Si -4.39 0.27 6.98; Cu 0.05 -1.47 -8.19; Cu -1.20 0.75 -8.25; Cu 1.30 0.73 -8.26; Si -6.90 0.36 5.13; O -2.31 3.27 7.69; Cu 0.03 2.89 -8.28; Cu -2.50 -1.49 -8.28; Cu 2.56 -1.49 -8.28; O 2.75 3.27 7.68; Si -0.73 -1.83 8.79; Si 5.72 0.27 6.98; Cu -3.76 0.73 -8.26; Cu 1.33 -3.63 -8.25; Cu -1.23 -3.65 -8.26; Cu 3.85 0.75 -8.25; O -4.20 1.45 8.06; Si 1.80 2.55 8.78; O 7.11 0.00 6.20; O -1.68 -0.72 9.46; Si -3.26 2.55 8.78; Cu -5.01 -1.47 -8.19; Cu 5.10 -1.47 -8.19; O 3.37 -0.72 9.46; O 5.92 1.45 8.06; O 0.85 3.66 9.46; O 0.21 -2.56 9.87; Cu -1.28 -0.74 -10.17; O -2.32 1.82 9.87; Cu 1.32 -0.78 -10.26; O 2.74 1.82 9.86; Cu -2.42 1.42 -10.24; Cu 0.11 -2.96 -10.24; Cu 2.64 1.42 -10.24; Cu 0.12 1.51 -10.61; Si -1.84 0.44 10.58; Cu 3.78 -0.74 -10.17; Cu -3.73 -0.78 -10.26; Si 3.21 0.44 10.58; Cu -2.41 -2.87 -10.61; O -0.41 0.70 11.28; Cu 2.64 -2.87 -10.61; O -0.07 -0.24 -11.63; Si 0.68 4.82 10.58; O 2.10 -0.02 11.65; Cu -6.34 -0.74 -10.17; O -2.95 -0.02 11.65; Cu 6.38 -0.78 -10.26; O 4.64 0.70 11.27; O 1.79 1.66 -11.97; O -0.73 -2.72 -11.97; Si 0.68 0.22 12.38; O -0.42 4.35 11.65; O -3.26 1.66 -11.97; O -5.47 0.70 11.28; O 4.99 -0.24 -11.63; O -5.12 -0.24 -11.63; Si -4.38 0.22 12.38; Si 5.73 0.22 12.38"}, "run_times": ["relaxations with the learned potential PET-MAD, which propose the guest's sites, 3 runs (108 to 138 atoms): 90 to 441 s each on 16 vCPUs (AMD EPYC, Intel Xeon).", "r²SCAN relaxation, 4 runs (108 to 138 atoms): 102 to 1,241 s each on 8 vCPUs (AMD EPYC, Intel Xeon).", "r²SCAN relaxation, 10 runs (108 to 138 atoms): 175 to 1,191 s each on 16 vCPUs (AMD EPYC, AMD EPYC 9755, Intel Xeon, Intel Xeon Platinum 8124M, Intel Xeon Platinum 8488C).", "r²SCAN single point, with a search for lower electronic states, in the DFT code, 2 runs (108 to 138 atoms): 44 s each on one H200.", "r²SCAN single point, with a search for lower electronic states, in the DFT code, 2 runs (108 to 138 atoms): 839 to 909 s each on 16 vCPUs (AMD EPYC, Intel Xeon).", "PBEsol stresses of the perfect crystal, for its lattice, in the DFT code (1 atoms): 4 s on 16 vCPUs (AMD EPYC).", "PBEsol single point, with a search for lower electronic states, in the DFT code (108 atoms): 405 s on 16 vCPUs (AMD EPYC).", "PBEsol single point, with a search for lower electronic states, in the DFT code (108 atoms): 24 s on one H200.", "RPBE stresses of the perfect crystal, for its lattice, in the DFT code (1 atoms): 5 s on 16 vCPUs (AMD EPYC).", "RPBE single point, with a search for lower electronic states, in the DFT code (108 atoms): 424 s on 16 vCPUs (AMD EPYC).", "RPBE single point, with a search for lower electronic states, in the DFT code, 3 runs (108 to 138 atoms): 30 to 48 s each on one H200.", "r²SCAN single point, with a search for lower electronic states, in the DFT code, 6 runs (138 atoms): 346 to 1,397 s each on 32 vCPUs (AMD EPYC, Intel Xeon).", "PBEsol single point, with a search for lower electronic states, in the DFT code, 5 runs (138 atoms): 28 to 51 s each on one H100.", "RPBE single point, with a search for lower electronic states, in the DFT code, 3 runs (138 atoms): 32 to 55 s each on one H100.", "r²SCAN relaxation, 4 runs (138 atoms): 16 to 34 s each on one H100.", "r²SCAN single point, with a search for lower electronic states, in the DFT code, 2 runs (138 atoms): 51 to 52 s each on one H100."]}